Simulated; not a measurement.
{"material": "amorphous Ge₀.₉Zr₀.₁O₂ on monolayer MoS₂", "family": "amorphous insulators on monolayer channels", "design": {"channel": "MoS2", "host": "Ge", "guest": "Zr", "share": 0.1, "nitrogen": 0}, "what": "one cell of amorphous Ge₀.₉Zr₀.₁O₂", "formula": "Zr4Ge34O76", "method": "Quenched from the melt with the learned potential PET-MAD, which also gave the vibrations, and relaxed with its cell in r²SCAN (our DFT code). The gap with vibrations is from one snapshot, so its difference from the gap at rest is noisy. A gap is at Γ. It passes over one filled level for every 20 anions, and up to as many empty ones that are spread over fewer than ten atoms. The optical permittivity is from r²SCAN in VASP.", "check_against_measurements": {"summary": "This method failed its check, against 20 barriers for holes by photoemission on MoS₂ and WS₂ of one or more layers. A change of insulator was 1.31 eV off (root mean square), where 0.5 was allowed and predicting no change gives 1.28. The values were 1.0 eV off, and the worst, one each of TiO₂ and ZnO, 2.5 eV. Three changes of channel on silica were 0.95 eV off, against 0.57. Six conduction edges by internal photoemission were from 0.4 eV too low to 1.4 eV too high. These figures are from before hydrogen was tethered to the anions in the melt. The channel's gap, which the barrier for electrons subtracts, is unchecked, as are the density, the permittivity and the bonds.", "properties": {}}, "caveats": ["By our own rule, a cell is partly crystallised if its cations' strongest Bragg peak is over half a perfect crystal's. Glassy ones have 0.15 to 0.4 of it, and some lie between.", "The hybrid's gaps of these glasses can miss those of real films by about 2 eV either way. Silica's is 9.9 eV against a measured 8.9 (Afanas'ev and Stesmans, 2000)."], "quench_ps": 14.7, "partly_crystallised": false, "density_g_cm3": 3.869, "optical_permittivity_zz": 2.797, "gap_ev": {"r2scan": 3.589, "hse06": 4.744, "dielectric_dependent_pbe0": 6.611, "dielectric_dependent_pbe0_with_vibrations": 6.256}, "cations": {"Ge": {"anions_around": 4.147, "median_bond_angstrom": 1.754}, "Zr": {"anions_around": 6.5, "median_bond_angstrom": 2.142}}, "largest_force_left_ev_angstrom": 0.028, "structure_from_learned_potential": {"lattice_angstrom": [[12.148, 0.0, 0.0], [0.0, 12.148, 0.0], [0.0, 0.0, 12.148]], "sites_fractional": [["Ge", 0.6739, 0.4369, 0.7797], ["O", 0.9272, 0.6197, 0.1601], ["O", 0.9279, 0.8213, 0.4155], ["O", 0.3521, 0.7533, 0.298], ["O", 0.3947, 0.854, 0.0919], ["O", 0.6845, 0.8637, 0.7928], ["Ge", 0.0553, 0.7956, 0.4861], ["Ge", 0.3242, 0.971, 0.1359], ["O", 0.3285, 0.8985, 0.5474], ["Zr", 0.9014, 0.976, 0.3452], ["O", 0.2527, 0.2217, 0.8856], ["O", 0.9235, 0.2797, 0.6169], ["Zr", 0.5539, 0.5893, 0.9285], ["O", 0.0576, 0.882, 0.8011], ["O", 0.3389, 0.2463, 0.672], ["O", 0.5701, 0.2464, 0.6719], ["O", 0.8197, 0.1756, 0.0045], ["Zr", 0.0624, 0.7162, 0.7814], ["O", 0.8041, 0.7312, 0.9557], ["O", 0.0991, 0.2034, 0.5245], ["Ge", 0.7549, 0.5669, 0.5938], ["Ge", 0.0237, 0.3568, 0.2651], ["O", 0.7584, 0.711, 0.2875], ["O", 0.0481, 0.1127, 0.8562], ["Ge", 0.7182, 0.081, 0.9588], ["Ge", 0.3992, 0.4024, 0.1882], ["O", 0.2125, 0.6576, 0.8017], ["O", 0.7353, 0.7022, 0.6345], ["O", 0.9487, 0.04, 0.6692], ["O", 0.5394, 0.6567, 0.3829], ["O", 0.1653, 0.6929, 0.1605], ["O", 0.1903, 0.0401, 0.6807], ["O", 0.4667, 0.2177, 0.0858], ["O", 0.0655, 0.0804, 0.3015], ["Ge", 0.9533, 0.5001, 0.4635], ["Ge", 0.2193, 0.9917, 0.547], ["O", 0.1409, 0.284, 0.3116], ["O", 0.0538, 0.7308, 0.6114], ["O", 0.3117, 0.4396, 0.8064], ["Ge", 0.059, 0.3233, 0.5957], ["Ge", 0.4679, 0.9354, 0.5622], ["O", 0.9486, 0.2578, 0.1749], ["Ge", 0.7177, 0.837, 0.9303], ["O", 0.3678, 0.5179, 0.2702], ["O", 0.209, 0.9146, 0.2028], ["O", 0.5941, 0.1199, 0.2714], ["Ge", 0.064, 0.0135, 0.7508], ["Ge", 0.1294, 0.1832, 0.9486], ["O", 0.2865, 0.3618, 0.1091], ["O", 0.9561, 0.599, 0.8064], ["Ge", 0.4695, 0.1712, 0.2228], ["Ge", 0.1602, 0.4126, 0.0642], ["Ge", 0.2748, 0.5583, 0.882], ["Ge", 0.6474, 0.4553, 0.1344], ["O", 0.1251, 0.3313, 0.7213], ["Ge", 0.4551, 0.1718, 0.7113], ["O", 0.5456, 0.8245, 0.6045], ["O", 0.6593, 0.4707, 0.6397], ["Ge", 0.8387, 0.3045, 0.0645], ["Ge", 0.8948, 0.1408, 0.5829], ["Ge", 0.5267, 0.8093, 0.1203], ["O", 0.0204, 0.7048, 0.9709], ["Ge", 0.0303, 0.7135, 0.1105], ["O", 0.3926, 0.5991, 0.9502], ["O", 0.1703, 0.5232, 0.9773], ["O", 0.585, 0.8868, 0.2232], ["O", 0.1553, 0.7546, 0.3905], ["O", 0.507, 0.439, 0.0991], ["O", 0.43, 0.2961, 0.2833], ["O", 0.5841, 0.0506, 0.0107], ["O", 0.466, 0.1753, 0.8543], ["O", 0.7497, 0.5589, 0.4501], ["O", 0.3775, 0.06, 0.2362], ["O", 0.552, 0.6743, 0.7892], ["O", 0.4647, 0.038, 0.6635], ["O", 0.5927, 0.7884, 0.9939], ["Ge", 0.4388, 0.6422, 0.2792], ["O", 0.8989, 0.031, 0.1846], ["O", 0.6881, 0.5518, 0.0392], ["Zr", 0.8684, 0.5832, 0.9427], ["O", 0.9238, 0.4, 0.3571], ["O", 0.7531, 0.1425, 0.6042], ["O", 0.7517, 0.3156, 0.7905], ["O", 0.8852, 0.4198, 0.0013], ["O", 0.1172, 0.1062, 0.0745], ["O", 0.5161, 0.9808, 0.4353], ["O", 0.5542, 0.4413, 0.8575], ["O", 0.6478, 0.4909, 0.2719], ["O", 0.9754, 0.6203, 0.3887], ["O", 0.2548, 0.0866, 0.4397], ["O", 0.9768, 0.8098, 0.2157], ["O", 0.5153, 0.6694, 0.1576], ["Ge", 0.6076, 0.9856, 0.3254], ["Ge", 0.0098, 0.1149, 0.1687], ["O", 0.3346, 0.0447, 0.0093], ["O", 0.0802, 0.453, 0.1778], ["O", 0.891, 0.5163, 0.5926], ["O", 0.697, 0.0968, 0.8189], ["Ge", 0.2585, 0.3129, 0.7716], ["O", 0.7436, 0.5497, 0.834], ["Ge", 0.9032, 0.7007, 0.2882], ["Ge", 0.6256, 0.7635, 0.7072], ["Ge", 0.698, 0.2013, 0.7215], ["Ge", 0.2149, 0.7805, 0.2635], ["O", 0.7162, 0.3277, 0.1351], ["O", 0.9092, 0.1001, 0.4476], ["O", 0.0932, 0.9373, 0.5011], ["O", 0.0824, 0.3102, 0.9972], ["Ge", 0.671, 0.6115, 0.3449], ["O", 0.7789, 0.9543, 0.9854], ["O", 0.7434, 0.9646, 0.3584], ["Ge", 0.143, 0.1646, 0.394], ["Ge", 0.4579, 0.1184, 0.9821], ["O", 0.0771, 0.4401, 0.5138]]}, "structure_after_r2scan": {"lattice_angstrom": [[12.147, -0.175, -0.073], [-0.175, 12.252, 0.07], [-0.073, 0.07, 11.682]], "sites_fractional": [["Ge", 0.6539, 0.4341, 0.7809], ["O", 0.9291, 0.6199, 0.1578], ["O", 0.9111, 0.8131, 0.4054], ["O", 0.3643, 0.7461, 0.3104], ["O", 0.4241, 0.8661, 0.1049], ["O", 0.6689, 0.8656, 0.781], ["Ge", 0.0413, 0.7731, 0.4717], ["Ge", 0.3438, 0.9733, 0.1486], ["O", 0.3163, 0.8974, 0.5105], ["Zr", 0.9213, 0.9782, 0.3538], ["O", 0.2534, 0.2266, 0.8903], ["O", 0.9356, 0.2826, 0.6435], ["Zr", 0.5434, 0.601, 0.955], ["O", 0.0441, 0.8808, 0.8126], ["O", 0.3367, 0.254, 0.6719], ["O", 0.5578, 0.2147, 0.6359], ["O", 0.8262, 0.1719, 0.9904], ["Zr", 0.0678, 0.7174, 0.7844], ["O", 0.8071, 0.7278, 0.9203], ["O", 0.1274, 0.2315, 0.5487], ["Ge", 0.7539, 0.5612, 0.6265], ["Ge", 0.0059, 0.3625, 0.2673], ["O", 0.7535, 0.698, 0.2778], ["O", 0.0515, 0.1248, 0.827], ["Ge", 0.7227, 0.0772, 0.9422], ["Ge", 0.4018, 0.402, 0.1914], ["O", 0.2193, 0.6609, 0.7996], ["O", 0.7118, 0.6982, 0.6214], ["O", 0.9361, 0.0307, 0.6605], ["O", 0.5495, 0.6337, 0.3941], ["O", 0.1766, 0.6936, 0.1574], ["O", 0.1779, 0.0112, 0.6673], ["O", 0.4812, 0.2202, 0.0884], ["O", 0.0617, 0.0805, 0.2883], ["Ge", 0.9278, 0.5057, 0.4676], ["Ge", 0.2015, 0.9793, 0.5245], ["O", 0.112, 0.2857, 0.3211], ["O", 0.0487, 0.7335, 0.6117], ["O", 0.3305, 0.4454, 0.8183], ["Ge", 0.0643, 0.3429, 0.6069], ["Ge", 0.45, 0.9307, 0.5609], ["O", 0.9341, 0.2576, 0.1708], ["Ge", 0.7233, 0.8355, 0.9163], ["O", 0.3686, 0.5167, 0.2719], ["O", 0.2289, 0.9105, 0.2124], ["O", 0.6127, 0.1296, 0.2843], ["Ge", 0.054, 0.0047, 0.7448], ["Ge", 0.1229, 0.1851, 0.9393], ["O", 0.2847, 0.3581, 0.1149], ["O", 0.9677, 0.5923, 0.8019], ["Ge", 0.487, 0.1769, 0.2328], ["Ge", 0.1582, 0.4082, 0.0668], ["Ge", 0.2763, 0.5608, 0.8847], ["Ge", 0.6542, 0.4497, 0.1293], ["O", 0.137, 0.3706, 0.7328], ["Ge", 0.4406, 0.1629, 0.703], ["O", 0.5058, 0.811, 0.6129], ["O", 0.6395, 0.4661, 0.6341], ["Ge", 0.8356, 0.3012, 0.0518], ["Ge", 0.9032, 0.1525, 0.5912], ["Ge", 0.5524, 0.818, 0.138], ["O", 0.0233, 0.7024, 0.9681], ["Ge", 0.0396, 0.7106, 0.1122], ["O", 0.3833, 0.6089, 0.9715], ["O", 0.1675, 0.5175, 0.9742], ["O", 0.619, 0.893, 0.2433], ["O", 0.1595, 0.7448, 0.3938], ["O", 0.5093, 0.451, 0.1021], ["O", 0.4442, 0.3004, 0.2895], ["O", 0.5924, 0.0521, 0.006], ["O", 0.4722, 0.1786, 0.8488], ["O", 0.7659, 0.5538, 0.4625], ["O", 0.3985, 0.0622, 0.2518], ["O", 0.5538, 0.6694, 0.8029], ["O", 0.4238, 0.0257, 0.6687], ["O", 0.6118, 0.7872, 0.0058], ["Ge", 0.4469, 0.6365, 0.2869], ["O", 0.8838, 0.0266, 0.1905], ["O", 0.6974, 0.5535, 0.0366], ["Zr", 0.8733, 0.582, 0.9341], ["O", 0.9011, 0.4133, 0.3481], ["O", 0.7611, 0.1631, 0.5814], ["O", 0.7143, 0.3061, 0.7945], ["O", 0.8827, 0.4199, 0.9916], ["O", 0.0928, 0.0968, 0.057], ["O", 0.5348, 0.9865, 0.4553], ["O", 0.5546, 0.4539, 0.8797], ["O", 0.6639, 0.4741, 0.2744], ["O", 0.9729, 0.6288, 0.3954], ["O", 0.2235, 0.0909, 0.4337], ["O", 0.9851, 0.8091, 0.2098], ["O", 0.5272, 0.6753, 0.1648], ["Ge", 0.6306, 0.9989, 0.3458], ["Ge", 0.9927, 0.1154, 0.1595], ["O", 0.3435, 0.0466, 0.0164], ["O", 0.0747, 0.4532, 0.1769], ["O", 0.889, 0.513, 0.6122], ["O", 0.7012, 0.0879, 0.7956], ["Ge", 0.2657, 0.3241, 0.7763], ["O", 0.7604, 0.5368, 0.7952], ["Ge", 0.8979, 0.7053, 0.2833], ["Ge", 0.6089, 0.7584, 0.7013], ["Ge", 0.686, 0.1977, 0.7011], ["Ge", 0.229, 0.7752, 0.2692], ["O", 0.7076, 0.3199, 0.1139], ["O", 0.9557, 0.1283, 0.4512], ["O", 0.0727, 0.9233, 0.4721], ["O", 0.0775, 0.3064, 0.9977], ["Ge", 0.68, 0.5941, 0.3514], ["O", 0.7863, 0.9537, 0.9696], ["O", 0.7654, 0.9905, 0.3935], ["Ge", 0.1055, 0.1703, 0.4128], ["Ge", 0.4667, 0.1208, 0.9828], ["O", 0.0585, 0.4485, 0.5064]]}, "run_times": ["r²SCAN and HSE06 on the channel in our DFT code, 2 runs (3 to 12 atoms): 8 to 30 s each on 16 vCPUs (AMD EPYC, Intel Xeon).", "melt, quench and vibrations of the glass with PET-MAD, 6 runs (114 atoms): 2,086 to 2,244 s each on 4 vCPUs (AMD EPYC).", "r²SCAN relaxation of the glass in our DFT code, 6 runs (114 atoms): 181 to 609 s each on 16 vCPUs (AMD EPYC, Intel Xeon).", "levels of the glass in our DFT code, once with HSE06 and twice with dielectric-dependent PBE0, 6 runs (114 atoms): 412 to 1,887 s each on 16 vCPUs (AMD EPYC, Intel Xeon).", "melt and quench of the film with PET-MAD, 16 runs (135 atoms): 2,010 to 2,545 s each on 4 vCPUs (AMD EPYC).", "relaxation of the sheet on the film with PET-MAD and D3, 16 runs (171 atoms): 427 to 682 s each on 4 vCPUs (AMD EPYC).", "r²SCAN+rVV10 relaxation of the stack in our DFT code, 16 runs (171 atoms): 68 to 166 s each on 16 vCPUs (AMD EPYC, Intel Xeon)."]}